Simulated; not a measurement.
{"series": "Core levels after adsorption of O on Ru(0001)", "what_changes": "how the surface is ended", "about": "These values are gathered from the members' own records, and the series may have further members that aren't given here. A pair of members is compared in the methods that have both. The methods disagree on it if two put it in opposite orders, each by more than any stated margin, and it's otherwise too close to tell if one is within that margin. Signs are counted likewise. A percentage is null where the mean size is within the margin. Agreement between methods doesn't show that they're right.", "quantities": [{"quantity": "O 1s binding energy from the Fermi level, in eV", "methods_and_checks": ["Plane-wave PAW DFT in VASP 6.6.1, as the difference of total energies with and without a core hole, corrected on a surface for the hole's periodic images. Each functional takes the same structure, which r²SCAN+rVV10 in our DFT code relaxed, mostly from a learned potential's proposal. Each element's binding energies are tied to one measured line, so the functionals' agreement on their size shows little, and it's their changes between members that test them. The runs have a frozen core, and on our test molecules r²SCAN's 2p shifts of Al, Si, P and S were on average 6 to 7% larger than all-electron PySCF's, by up to 0.6 eV, and some metals' were off by as large a share or more. A small shift whose initial- and final-state parts nearly cancel can be off by a larger one. A member with unlike atoms of an element gives the sort that its note names. Unless the quantity names an element, that atom can be of another element from one member to the next, as the one that binds comes first. Outside metals each face has its own zero, its vacuum level, so a change of binding energy between faces includes that of their potentials, and spectra wouldn't show it as it stands. Members can differ in their site and coverage, and their own records have the known errors."], "members": [{"member": "bare Ru(0001)", "note": "1s of O, bonded to 3 Ru of the surface", "r²SCAN": 530.32, "RPBE": 530.43, "PBEsol": 530.65}, {"member": "Ru(0001), with a full layer of H in fcc hollows", "note": "1s of O, bonded to 3 Ru of the surface", "r²SCAN": 529.97, "RPBE": 530.09, "PBEsol": 530.33}, {"member": "Ru(0001), with a quarter layer of O in hcp hollows (2×2)", "note": "1s of O, bonded to 3 Ru of the surface", "r²SCAN": 530.05, "RPBE": 530.18, "PBEsol": 530.4}], "agreement": {"margin": 0.1, "all methods": {"on_each_member's_sign": {"agree": 3, "disagree": 0}, "on_each_pair's_order": {"agree": 2, "disagree": 0, "too_close_to_tell": 1}}, "RPBE against r²SCAN": {"on_each_member's_sign": {"agree": 3, "disagree": 0}, "on_each_pair's_order": {"agree": 2, "disagree": 0, "too_close_to_tell": 1}, "mean_difference": 0.12, "mean_absolute_difference_as_percent_of_the_mean_size": 0.0, "mean_absolute_difference_in_changes_between_members_as_percent_of_their_mean_size": 5.7}, "PBEsol against r²SCAN": {"on_each_member's_sign": {"agree": 3, "disagree": 0}, "on_each_pair's_order": {"agree": 2, "disagree": 0, "too_close_to_tell": 1}, "mean_difference": 0.347, "mean_absolute_difference_as_percent_of_the_mean_size": 0.1, "mean_absolute_difference_in_changes_between_members_as_percent_of_their_mean_size": 8.6}}}, {"quantity": "shift from the substrate's own line, of a surface atom that the species has changed, in eV", "methods_and_checks": ["Plane-wave PAW DFT in VASP 6.6.1, as the difference of total energies with and without a core hole, corrected on a surface for the hole's periodic images. Each functional takes the same structure, which r²SCAN+rVV10 in our DFT code relaxed, mostly from a learned potential's proposal. Each element's binding energies are tied to one measured line, so the functionals' agreement on their size shows little, and it's their changes between members that test them. The runs have a frozen core, and on our test molecules r²SCAN's 2p shifts of Al, Si, P and S were on average 6 to 7% larger than all-electron PySCF's, by up to 0.6 eV, and some metals' were off by as large a share or more. A small shift whose initial- and final-state parts nearly cancel can be off by a larger one. A member with unlike atoms of an element gives the sort that its note names. Unless the quantity names an element, that atom can be of another element from one member to the next, as the one that binds comes first. Outside metals each face has its own zero, its vacuum level, so a change of binding energy between faces includes that of their potentials, and spectra wouldn't show it as it stands. Members can differ in their site and coverage, and their own records have the known errors."], "members": [{"member": "bare Ru(0001)", "note": "3d5/2 of surface Ru bonded to 9 Ru, and to O of the species", "r²SCAN": -0.01, "RPBE": -0.03, "PBEsol": -0.01}, {"member": "Ru(0001), with a full layer of H in fcc hollows", "note": "3d5/2 of surface Ru bonded to H and 9 Ru, and to O of the species", "r²SCAN": 0.07, "RPBE": 0.06, "PBEsol": 0.06}, {"member": "Ru(0001), with a quarter layer of O in hcp hollows (2×2)", "note": "3d5/2 of surface Ru bonded to 9 Ru, and to O of the species", "r²SCAN": 0.1, "RPBE": 0.07, "PBEsol": 0.08}], "agreement": {"margin": 0.1, "all methods": {"on_each_member's_sign": {"agree": 0, "disagree": 0, "too_close_to_tell": 3}, "on_each_pair's_order": {"agree": 0, "disagree": 0, "too_close_to_tell": 3}}, "RPBE against r²SCAN": {"on_each_member's_sign": {"agree": 0, "disagree": 0, "too_close_to_tell": 3}, "on_each_pair's_order": {"agree": 0, "disagree": 0, "too_close_to_tell": 3}, "mean_difference": -0.02, "mean_absolute_difference_as_percent_of_the_mean_size": null, "mean_absolute_difference_in_changes_between_members_as_percent_of_their_mean_size": null}, "PBEsol against r²SCAN": {"on_each_member's_sign": {"agree": 0, "disagree": 0, "too_close_to_tell": 3}, "on_each_pair's_order": {"agree": 0, "disagree": 0, "too_close_to_tell": 3}, "mean_difference": -0.01, "mean_absolute_difference_as_percent_of_the_mean_size": null, "mean_absolute_difference_in_changes_between_members_as_percent_of_their_mean_size": null}}}]}